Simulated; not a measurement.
{"series": "Selective deposition: a molecule's loss from a layer of CF₃COOH [trifluoroacetic acid] on each surface, by heat", "what_changes": "the surface", "about": "These values are gathered from the members' own records, and the series may have further members that aren't given here. A pair of members is compared in the methods that have both. The methods disagree on it if two put it in opposite orders, each by more than any stated margin, and it's otherwise too close to tell if one is within that margin. Signs are counted likewise. A percentage is null where the mean size is within the margin. Agreement between methods doesn't show that they're right.", "quantities": [{"quantity": "the energy of the fastest reaction's top, from the reactants, in eV", "methods_and_checks": ["Each member is the first loss from one small, full layer, of a molecule from its better-held half (or of the nearest pairs, for a disulfide). A molecule's going back as it came is left out of the losses by heat. Which sorts were searched depends on what lies near those molecules, such as a proton of the face's, so a difference between members may be their packings' doing. A lower path, or another reaction altogether, may exist. Plane-wave PAW DFT on slabs in the DFT code. Learned potentials proposed the structures, r²SCAN+rVV10 converged them, and any other method is a single point on those. Energies have no zero-point terms. The fastest of the searched reactions is taken for each member, by transition-state theory at 250 °C and 10 Pa, so its sort can change along the series. No rate can exceed the gas's collisions with a site. A star marks what is bound to the surface, and an amorphous face is one small patch, whose sites may not be typical. A product can fall back until its by-product leaves, or until a further step uses it up, which is assumed to take a second. An H atom that splits off an arriving molecule on a metal is assumed not to return. This method's transition states missed our check against measurements: r²SCAN+rVV10 put 18 of 19, mostly of small molecules on silicon and metals, lower against the gas than experiments do, and was off by 0.38 eV on average (76% of their mean size, or 3.7 decades in a rate at 250 °C), and rev-vdW-DF2 by 0.30 eV (59%). A second check judged r²SCAN+rVV10's mean errors by pass marks that we fixed beforehand. Its measurements are mostly of small molecules, and its desorptions mostly of weakly bound ones, near 200 K. The 55 free-energy barriers to desorption from metals were 22% off, mostly too high, which passes, but is no better than guessing one value for all (rev-vdW-DF2 was 30% off, mostly too low, and misses). Without Au and Ag r²SCAN+rVV10's error is 32%, which would miss. The 31 on bare oxides and graphite were 18% off, which passes (rev-vdW-DF2 was 29% off, and misses). The 20 prefactors of desorption were 1.5 decades off, mostly too high, which only just passes, but is no better than guessing one value for all. The 16 free-energy barriers to a first reaction on metals were 26% off, mostly too low, which misses (rev-vdW-DF2 was 26% off, mostly too low, and misses). The 14 free-energy barriers to a layer's decomposition on metals were 51% off, mostly too high, which misses, and is no better than guessing one value for all (rev-vdW-DF2 was 50% off, and misses). The worst was four times too high, in a perfect layer that left its fragments no free site, and 3 more layers gave no value. The 10 chances that a precursor reacts at a collision were 4.2 decades off, too high in 8, which misses, and is no better than guessing one value for all (rev-vdW-DF2 was 4.0 decades off, too high in 8, and misses). About half of those references are our estimates from the dose that saturates a face, whereas the calculation is for its best site. The 12 chances that H₂ or CH₄ reacts at a collision with a metal were 1.6 decades off, too high in 12, which passes (rev-vdW-DF2 was 1.0 decades off, too high in 10, and passes). The 43 full layers' densities were 27% off, which misses. On metals the outcome was right for 42 of 43 molecules that react on heating, and 18 of 27 that leave whole, which misses. Another 5 of its slowest cases hadn't ended. No rate was checked for a precursor of Mo, Ru or Hf, on a native oxide, or for any precursor on a layer. These are calculated steps on ideal slabs, and no forecast of whether or where a film grows, even where the methods agree. A rule that we built on such steps called 22 of 50 published cases of selective deposition rightly (44%), where always saying “no selectivity” gets 25."], "members": [{"member": "amorphous Al₂O₃ with 7.2 OH per nm²", "note": "C₂F₃O₂* + H* → CF₃COOH. In r²SCAN+rVV10 its products lie 0.82 eV above that top, which can matter more to its rate. The layer is crowded, in that its weakest molecule gains 0.7 eV less than a lone one in r²SCAN+rVV10. Any one molecule's loss can relieve that, so a fast loss may only thin the layer.", "optB88-vdW": 0.77, "HSE06-D3(BJ)": 0.93, "ωB97M-V": 0.92}, {"member": "amorphous HfO₂ with 6.7 OH per nm²", "note": "C₂F₃O₂* + H* → CF₃COOH. The layer is crowded, in that its weakest molecule gains 0.7 eV less than a lone one in r²SCAN+rVV10. Any one molecule's loss can relieve that, so a fast loss may only thin the layer.", "r²SCAN+rVV10": 1.66, "rev-vdW-DF2": 1.47, "optB88-vdW": 1.49, "HSE06-D3(BJ)": 1.59, "ωB97M-V": 1.66}, {"member": "amorphous Si₃N₄ with 4.3 NH₂ and 4.3 NH per nm²", "note": "C₂F₃O₂* + H* → CHF₃ + CO₂*. The layer is crowded, in that its weakest molecule gains 0.5 eV less than a lone one in r²SCAN+rVV10. Any one molecule's loss can relieve that, so a fast loss may only thin the layer.", "r²SCAN+rVV10": 2.97, "rev-vdW-DF2": 2.76, "optB88-vdW": 2.75, "HSE06-D3(BJ)": 3.11, "ωB97M-V": 3.15}, {"member": "bare Cu(111)", "note": "C₂F₃O₂* → C₂F₃O* + O*. Its cell is the wider one. This scission counts as the fastest, as its top is crossed far more often than any other loss is completed. In C₂F₃O₂* → C₂F₃O* + O* nothing was followed to the gas. Its products lie where the path ended, which may be far above their lowest places. So the molecule may decompose nearly as fast as it crosses that top. An acid's layer on a metal may also decompose by C–F scission, which wasn't searched, and so may go far sooner than this.", "r²SCAN+rVV10": 2.3, "rev-vdW-DF2": 2.3, "optB88-vdW": 2.33}, {"member": "bare Mo(110)", "note": "C₂F₃O* → CF₃* + CO*. Its cell is the wider one. In C₂F₃O* → CF₃* + CO* nothing was followed to the gas. Its products lie where the path ended, which may be far above their lowest places. So the molecule may decompose nearly as fast as it crosses that top. An acid's layer on a metal may also decompose by C–O or C–F scission, which wasn't searched, and so may go far sooner than this.", "r²SCAN+rVV10": 1.89, "rev-vdW-DF2": 1.8, "optB88-vdW": 1.79}, {"member": "bare Ru(0001)", "note": "C₂F₃O₂* → C₂F₃O* + O*. Its cell is the wider one. This scission counts as the fastest, as its top is crossed far more often than any other loss is completed. The layer is crowded, in that its weakest molecule gains 0.7 eV less than a lone one in r²SCAN+rVV10. Any one molecule's loss can relieve that, so a fast loss may only thin the layer. In C₂F₃O₂* → C₂F₃O* + O* nothing was followed to the gas. Its products lie where the path ended, which may be far above their lowest places. So the molecule may decompose nearly as fast as it crosses that top. An acid's layer on a metal may also decompose by C–F scission, which wasn't searched, and so may go far sooner than this.", "r²SCAN+rVV10": 1.37, "rev-vdW-DF2": 1.27, "optB88-vdW": 1.33}, {"member": "bare TiN(100)", "note": "C₂F₃O₂* → C₂F₃O* + O*. Its cell is the wider one. This scission counts as the fastest, as its top is crossed far more often than any other loss is completed. The layer is crowded, in that its weakest molecule gains 0.4 eV less than a lone one in r²SCAN+rVV10. Any one molecule's loss can relieve that, so a fast loss may only thin the layer. In C₂F₃O₂* → C₂F₃O* + O* nothing was followed to the gas. Its products lie where the path ended, which may be far above their lowest places. So the molecule may decompose nearly as fast as it crosses that top. An acid's layer on a metal may also decompose by C–F scission, which wasn't searched, and so may go far sooner than this.", "r²SCAN+rVV10": 2.64, "rev-vdW-DF2": 2.69, "optB88-vdW": 2.56}, {"member": "bare W(110)", "note": "C₂F₃O* → CF₃* + CO*. Its cell is the wider one. In C₂F₃O* → CF₃* + CO* nothing was followed to the gas. Its products lie where the path ended, which may be far above their lowest places. So the molecule may decompose nearly as fast as it crosses that top. An acid's layer on a metal may also decompose by C–O or C–F scission, which wasn't searched, and so may go far sooner than this.", "r²SCAN+rVV10": 1.9, "rev-vdW-DF2": 1.81, "optB88-vdW": 1.82}]}, {"quantity": "the fastest reaction's effective free-energy barrier G at 250 °C, in eV, such that its rate for a site is (kT/h) exp(−G/kT)", "methods_and_checks": ["Each member is the first loss from one small, full layer, of a molecule from its better-held half (or of the nearest pairs, for a disulfide). A molecule's going back as it came is left out of the losses by heat. Which sorts were searched depends on what lies near those molecules, such as a proton of the face's, so a difference between members may be their packings' doing. A lower path, or another reaction altogether, may exist. Plane-wave PAW DFT on slabs in the DFT code. Learned potentials proposed the structures, r²SCAN+rVV10 converged them, and any other method is a single point on those. Energies have no zero-point terms. The fastest of the searched reactions is taken for each member, by transition-state theory at 250 °C and 10 Pa, so its sort can change along the series. No rate can exceed the gas's collisions with a site. A star marks what is bound to the surface, and an amorphous face is one small patch, whose sites may not be typical. A product can fall back until its by-product leaves, or until a further step uses it up, which is assumed to take a second. An H atom that splits off an arriving molecule on a metal is assumed not to return. This method's transition states missed our check against measurements: r²SCAN+rVV10 put 18 of 19, mostly of small molecules on silicon and metals, lower against the gas than experiments do, and was off by 0.38 eV on average (76% of their mean size, or 3.7 decades in a rate at 250 °C), and rev-vdW-DF2 by 0.30 eV (59%). A second check judged r²SCAN+rVV10's mean errors by pass marks that we fixed beforehand. Its measurements are mostly of small molecules, and its desorptions mostly of weakly bound ones, near 200 K. The 55 free-energy barriers to desorption from metals were 22% off, mostly too high, which passes, but is no better than guessing one value for all (rev-vdW-DF2 was 30% off, mostly too low, and misses). Without Au and Ag r²SCAN+rVV10's error is 32%, which would miss. The 31 on bare oxides and graphite were 18% off, which passes (rev-vdW-DF2 was 29% off, and misses). The 20 prefactors of desorption were 1.5 decades off, mostly too high, which only just passes, but is no better than guessing one value for all. The 16 free-energy barriers to a first reaction on metals were 26% off, mostly too low, which misses (rev-vdW-DF2 was 26% off, mostly too low, and misses). The 14 free-energy barriers to a layer's decomposition on metals were 51% off, mostly too high, which misses, and is no better than guessing one value for all (rev-vdW-DF2 was 50% off, and misses). The worst was four times too high, in a perfect layer that left its fragments no free site, and 3 more layers gave no value. The 10 chances that a precursor reacts at a collision were 4.2 decades off, too high in 8, which misses, and is no better than guessing one value for all (rev-vdW-DF2 was 4.0 decades off, too high in 8, and misses). About half of those references are our estimates from the dose that saturates a face, whereas the calculation is for its best site. The 12 chances that H₂ or CH₄ reacts at a collision with a metal were 1.6 decades off, too high in 12, which passes (rev-vdW-DF2 was 1.0 decades off, too high in 10, and passes). The 43 full layers' densities were 27% off, which misses. On metals the outcome was right for 42 of 43 molecules that react on heating, and 18 of 27 that leave whole, which misses. Another 5 of its slowest cases hadn't ended. No rate was checked for a precursor of Mo, Ru or Hf, on a native oxide, or for any precursor on a layer. These are calculated steps on ideal slabs, and no forecast of whether or where a film grows, even where the methods agree. A rule that we built on such steps called 22 of 50 published cases of selective deposition rightly (44%), where always saying “no selectivity” gets 25."], "members": [{"member": "amorphous Al₂O₃ with 7.2 OH per nm²", "note": "C₂F₃O₂* + H* → CF₃COOH. In r²SCAN+rVV10 its products lie 0.82 eV above that top, which can matter more to its rate. In r²SCAN+rVV10 that rate is 10^2.6 s⁻¹. The layer is crowded, in that its weakest molecule gains 0.7 eV less than a lone one in r²SCAN+rVV10. Any one molecule's loss can relieve that, so a fast loss may only thin the layer.", "optB88-vdW": 0.99, "HSE06-D3(BJ)": 0.98, "ωB97M-V": 1.03}, {"member": "amorphous HfO₂ with 6.7 OH per nm²", "note": "C₂F₃O₂* + H* → CF₃COOH. In r²SCAN+rVV10 that rate is 10^-3.3 s⁻¹. The layer is crowded, in that its weakest molecule gains 0.7 eV less than a lone one in r²SCAN+rVV10. Any one molecule's loss can relieve that, so a fast loss may only thin the layer.", "r²SCAN+rVV10": 1.69, "rev-vdW-DF2": 1.51, "optB88-vdW": 1.52, "HSE06-D3(BJ)": 1.63, "ωB97M-V": 1.69}, {"member": "amorphous Si₃N₄ with 4.3 NH₂ and 4.3 NH per nm²", "note": "C₂F₃O₂* + H* → CHF₃ + CO₂*. In r²SCAN+rVV10 that rate is 10^-14.0 s⁻¹. The layer is crowded, in that its weakest molecule gains 0.5 eV less than a lone one in r²SCAN+rVV10. Any one molecule's loss can relieve that, so a fast loss may only thin the layer.", "r²SCAN+rVV10": 2.81, "rev-vdW-DF2": 2.6, "optB88-vdW": 2.59, "HSE06-D3(BJ)": 2.95, "ωB97M-V": 2.99}, {"member": "bare Cu(111)", "note": "C₂F₃O₂* → C₂F₃O* + O*. No value is given, since a reaction is crossed far faster than any lasts, so that the rate would rest on what happens next. Its cell is the wider one. This scission counts as the fastest, as its top is crossed far more often than any other loss is completed. In C₂F₃O₂* → C₂F₃O* + O* nothing was followed to the gas. Its products lie where the path ended, which may be far above their lowest places. So the molecule may decompose nearly as fast as it crosses that top. An acid's layer on a metal may also decompose by C–F scission, which wasn't searched, and so may go far sooner than this."}, {"member": "bare Mo(110)", "note": "C₂F₃O* → CF₃* + CO*. No value is given, since a reaction is crossed far faster than any lasts, so that the rate would rest on what happens next. Its cell is the wider one. In C₂F₃O* → CF₃* + CO* nothing was followed to the gas. Its products lie where the path ended, which may be far above their lowest places. So the molecule may decompose nearly as fast as it crosses that top. An acid's layer on a metal may also decompose by C–O or C–F scission, which wasn't searched, and so may go far sooner than this."}, {"member": "bare Ru(0001)", "note": "C₂F₃O₂* → C₂F₃O* + O*. No value is given, since a reaction is crossed far faster than any lasts, so that the rate would rest on what happens next. Its cell is the wider one. This scission counts as the fastest, as its top is crossed far more often than any other loss is completed. The layer is crowded, in that its weakest molecule gains 0.7 eV less than a lone one in r²SCAN+rVV10. Any one molecule's loss can relieve that, so a fast loss may only thin the layer. In C₂F₃O₂* → C₂F₃O* + O* nothing was followed to the gas. Its products lie where the path ended, which may be far above their lowest places. So the molecule may decompose nearly as fast as it crosses that top. An acid's layer on a metal may also decompose by C–F scission, which wasn't searched, and so may go far sooner than this."}, {"member": "bare TiN(100)", "note": "C₂F₃O₂* → C₂F₃O* + O*. No value is given, since a reaction is crossed far faster than any lasts, so that the rate would rest on what happens next. Its cell is the wider one. This scission counts as the fastest, as its top is crossed far more often than any other loss is completed. The layer is crowded, in that its weakest molecule gains 0.4 eV less than a lone one in r²SCAN+rVV10. Any one molecule's loss can relieve that, so a fast loss may only thin the layer. In C₂F₃O₂* → C₂F₃O* + O* nothing was followed to the gas. Its products lie where the path ended, which may be far above their lowest places. So the molecule may decompose nearly as fast as it crosses that top. An acid's layer on a metal may also decompose by C–F scission, which wasn't searched, and so may go far sooner than this."}, {"member": "bare W(110)", "note": "C₂F₃O* → CF₃* + CO*. No value is given, since a reaction is crossed far faster than any lasts, so that the rate would rest on what happens next. Its cell is the wider one. In C₂F₃O* → CF₃* + CO* nothing was followed to the gas. Its products lie where the path ended, which may be far above their lowest places. So the molecule may decompose nearly as fast as it crosses that top. An acid's layer on a metal may also decompose by C–O or C–F scission, which wasn't searched, and so may go far sooner than this."}]}]}